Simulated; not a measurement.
{"formula": "Rh2FeSb", "space_group": "I4/mmm", "property": "Bader charges", "method": {"name": "r²SCAN, with Bader's analysis of the density", "program": "our DFT code", "known_error": "In our tests on over 100 crystals, our DFT code's and VASP's mean charges of an element differed by 0.01 e in the median, and by about 0.3 e at most, in perchlorates, where our DFT code's match a calculation with all the electrons."}, "notes": ["A Bader charge is not an oxidation state: in a salt it's usually smaller, and in an alloy it also counts how the atoms share the space.", "Our own script averages the atoms' charges, and gives any maximum of the density on a bond between two like atoms of a non-metal or metalloid to those atoms.", "Electrons between the atoms, as in an electride, count as an atom's unless the density has a maximum there.", "The values leave out spin–orbit coupling.", "The remaining notes are on the crystal's structure and ground state.", "r²SCAN puts the magnetic metals Cr, Fe and Co too low in energy beside many of their compounds, so one that has been made can seem unstable, most of all where that element is among its competing phases.", "r²SCAN can give a metal moments that are too large, or that the real one lacks, and can choose the wrong order."], "structure": {"cell": {"a": 4.029, "c": 7.327}, "sites": [["Rh", "4d", 0, 0.5, 0.25], ["Fe", "2a", 0, 0, 0], ["Sb", "2b", 0, 0, 0.5]], "relaxed_in": "r²SCAN", "starting_structure": "a calculated one from the Materials Cloud three-dimensional crystals database, as copied in the data set Massive Atomic Diversity"}, "values": {"mean_charges_e": {"Rh": -0.54, "Fe": 0.66, "Sb": 0.43}, "mean_basin_volumes_Å3": {"Rh": 16.1, "Fe": 10.7, "Sb": 16.5}}, "ground_state": {"method": "r²SCAN", "program": "our DFT code", "energy_above_hull_meV_per_atom": 115, "magnetic_order": "ferromagnetic"}, "run_times": {"this_property": ["Our DFT code, r²SCAN single point with Bader charges (4 atoms, 3,456 k-points, spin-polarised): 82 s on 4 vCPUs (AMD EPYC)."]}}